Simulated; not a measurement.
{"material": "amorphous Zr₆₉Al₁₈Ti₁₃ oxide", "family": "optical oxide films and glasses", "design": {"base": "Zr", "second": "Ti", "second_percent": 13, "third": "Al", "third_percent": 18, "fourth": null, "fourth_percent": 0}, "nominal_atomic_percent": {"Al": 6.19, "O": 65.64, "Ti": 4.47, "Zr": 23.71}, "method": "One cell of this glass, which learned potentials quenched from the melt and DFT then relaxed. One cell's values scatter about the glass's. Springs kept the hot anions from pairing. So fast a quench leaves more disorder than a real glass has, and the composition may really crystallise or unmix. VASP then calculated the cells in r²SCAN+rVV10 at one k-point, without spin. A cell counts as relaxed if no force is over 0.15 eV/Å. A learned potential proposes how the ions follow a strain or a field, and directions in which it slides are pinned. That can leave one cell's modulus a fifth too high. The moduli are Voigt's averages, an upper bound. Neighbours are counted within 1.32 times the cation's usual distance to its three nearest anions, and their means are over the cations. The mean bond length averages each kind of bond's median. The formation energy is from the elements' crystals and molecules, whose runs had their own cutoff and k-meshes, with no correction. The electrons' responses are plain r²SCAN's. The spectrum is of independent electrons on a finer mesh, with the empty bands raised by HSE06's shift. Tauc's line is fitted where α is 30,000 to 200,000 per cm, and no gap is given where it ends well below the cells' lowest transitions. The index is at 633 nm, from ε∞ in a finite field, with that spectrum's dispersion.", "check_against_measurements": {"summary": "Against measurements on dense films and bulk glasses of oxides and oxynitrides, this method's mean error, and its root-mean-square error in a change, were: density 1% low and 5% (45 cases); Young's modulus 18% low and 21% (29 cases); index 1% high and 3% (34 cases); dielectric constant κ 3% low and 37% (76 cases); Tauc gap 13% low and 23% (31 cases, and 1 with no value). Over amorphous materials of all sorts, they were 1% high and 2% for 50 bond lengths, and 1% high and 13% for 53 coordination numbers. No formation energy or thermal conductivity was compared.", "properties": {"density": {"bar": "met", "least_change_taken_as_resolved": "12%"}, "Young's modulus": {"bar": "missed, with an error in a change of 21% (23% among films), against a bar of 11% and 64% for predicting no change", "least_change_taken_as_resolved": "26%"}, "refractive index": {"bar": "missed, with an error in a change of 4.1% among films, against a bar of 3.5% and 19% for predicting no change", "least_change_taken_as_resolved": "7%"}, "dielectric constant κ": {"bar": "missed, with an error in a change of 37% (45% among films), against a bar of 15% and 90% for predicting no change", "least_change_taken_as_resolved": "57%"}, "Tauc gap": {"bar": "missed, with an error in a change of 23%, against a bar of 9% and 39% for predicting no change", "least_change_taken_as_resolved": "26%"}, "mean bond length": {"bar": "missed, with an error in a change of 2.7% among films, against a bar of 2% and 22% for predicting no change", "least_change_taken_as_resolved": "4%"}, "mean coordination number": {"bar": "missed, with an error in a change of 13% (15% among films), against a bar of 10% and 69% for predicting no change", "least_change_taken_as_resolved": "17%"}}}, "known_limit": "In the comparison with measurements, five of nine films with much La or Zr had a calculated κ of 1.6 to 1.8 times the measured one, though two of LaLuO₃ had a third too little. So a rise in κ that comes from adding either may not be real.", "atoms_in_the_cell": {"Al": 6, "O": 65, "Ti": 5, "Zr": 23}, "density_g_per_cm3": 5.225, "youngs_modulus_gpa": 158.441, "mean_coordination": 6.441, "mean_bond_length_angstrom": 2.078, "formation_energy_ev_per_atom": -3.542, "bulk_modulus_gpa": 132.416, "shear_modulus_gpa": 60.912, "failures": [], "structure_from_the_learned_potential": {"cubic_cell_side_angstrom": 10.411, "positions_angstrom": {"Al": [[6.059, 7.227, 7.129], [7.905, 2.592, 9.068], [0.86, 7.876, 1.356], [6.933, 5.188, 8.806], [6.081, 7.261, 3.889], [1.384, 5.627, 9.467]], "O": [[2.456, 8.38, 0.527], [5.607, 6.439, 8.733], [7.156, 5.968, 1.185], [10.174, 2.144, 1.505], [2.413, 9.64, 8.622], [5.179, 3.807, 0.938], [8.152, 6.641, 9.417], [8.904, 1.184, 9.346], [2.754, 4.05, 7.048], [0.435, 6.86, 10.386], [4.495, 8.293, 7.043], [3.938, 1.965, 9.093], [0.286, 3.405, 7.432], [0.814, 0.92, 6.937], [5.969, 8.913, 9.138], [5.776, 0.482, 7.206], [2.921, 6.483, 8.936], [1.409, 3.207, 5.076], [7.747, 2.897, 7.292], [0.339, 5.817, 8.022], [1.777, 7.352, 6.422], [9.055, 3.972, 5.131], [1.166, 1.52, 9.766], [2.888, 5.431, 5.121], [7.924, 4.125, 9.903], [5.057, 1.229, 2.365], [9.698, 7.14, 2.121], [5.549, 3.979, 8.693], [5.294, 3.377, 6.07], [9.007, 4.461, 2.328], [2.997, 1.899, 1.002], [4.821, 8.706, 4.369], [4.703, 7.234, 0.407], [1.691, 3.499, 2.311], [3.549, 1.688, 6.767], [6.478, 0.306, 4.67], [8.191, 0.025, 2.745], [1.383, 1.307, 3.422], [2.79, 5.61, 1.074], [0.416, 9.695, 1.434], [6.452, 1.542, 9.233], [10.339, 9.248, 5.016], [6.827, 2.982, 3.765], [3.786, 3.654, 3.543], [4.306, 6.604, 3.275], [9.922, 8.813, 8.021], [3.009, 10.127, 2.436], [7.461, 8.328, 7.07], [7.794, 7.894, 4.27], [7.035, 5.518, 3.783], [8.077, 9.38, 10.395], [2.622, 9.523, 5.345], [9.384, 1.488, 4.481], [5.568, 6.479, 5.591], [7.454, 5.631, 7.146], [0.193, 4.373, 10.368], [6.095, 8.278, 2.215], [9.716, 6.474, 5.729], [3.85, 1.472, 4.519], [8.471, 0.31, 6.647], [7.271, 2.019, 1.324], [0.608, 5.283, 3.848], [4.305, 10.074, 0.18], [1.904, 7.76, 2.958], [2.392, 3.994, 9.567]], "Ti": [[5.206, 2.26, 7.769], [3.101, 1.936, 2.903], [3.445, 3.277, 5.454], [1.234, 2.992, 0.545], [6.713, 1.27, 3.101]], "Zr": [[8.381, 9.788, 4.801], [2.287, 0.014, 0.297], [3.537, 7.35, 5.407], [6.728, 7.827, 0.334], [1.145, 9.301, 7.006], [3.941, 8.305, 9.127], [10.389, 3.055, 3.51], [2.585, 5.288, 3.002], [9.525, 2.089, 6.413], [1.399, 9.747, 3.708], [9.227, 5.696, 0.566], [9.078, 0.499, 0.95], [3.985, 8.309, 2.082], [7.511, 10.069, 8.366], [1.993, 2.363, 7.987], [4.153, 5.174, 9.957], [6.907, 4.111, 2.012], [7.011, 4.317, 5.575], [4.628, 10.384, 5.621], [1.008, 5.1, 6.126], [9.177, 7.03, 7.592], [5.106, 1.713, 0.375], [9.093, 6.2, 3.815]]}}, "structure_relaxed_by_dft": {"cubic_cell_side_angstrom": 10.4, "positions_angstrom": {"Al": [[6.058, 7.221, 7.116], [7.891, 2.592, 9.079], [0.868, 7.863, 1.348], [6.932, 5.183, 8.793], [6.076, 7.247, 3.877], [1.381, 5.619, 9.463]], "O": [[2.466, 8.365, 0.527], [5.584, 6.416, 8.7], [7.158, 5.975, 1.196], [10.149, 2.148, 1.514], [2.42, 9.634, 8.61], [5.171, 3.802, 0.933], [8.134, 6.63, 9.405], [8.895, 1.189, 9.343], [2.761, 4.056, 7.055], [0.432, 6.864, 10.364], [4.496, 8.289, 7.022], [3.935, 1.961, 9.087], [0.292, 3.413, 7.417], [0.81, 0.926, 6.935], [5.976, 8.883, 9.119], [5.77, 0.489, 7.197], [2.912, 6.478, 8.925], [1.433, 3.191, 5.069], [7.739, 2.915, 7.308], [0.34, 5.818, 8.017], [1.773, 7.329, 6.4], [9.034, 3.98, 5.11], [1.158, 1.516, 9.75], [2.91, 5.397, 5.117], [7.9, 4.121, 9.924], [5.049, 1.243, 2.38], [9.71, 7.129, 2.125], [5.558, 3.962, 8.69], [5.288, 3.37, 6.063], [9.0, 4.456, 2.331], [2.982, 1.888, 0.997], [4.81, 8.686, 4.356], [4.711, 7.217, 0.405], [1.68, 3.502, 2.301], [3.552, 1.69, 6.76], [6.455, 0.3, 4.665], [8.186, 0.014, 2.761], [1.358, 1.299, 3.399], [2.779, 5.612, 1.063], [0.432, 9.686, 1.432], [6.45, 1.528, 9.229], [10.328, 9.242, 5.015], [6.814, 2.984, 3.759], [3.782, 3.645, 3.528], [4.307, 6.586, 3.267], [9.917, 8.806, 7.995], [3.014, 10.123, 2.449], [7.454, 8.333, 7.038], [7.784, 7.877, 4.268], [7.012, 5.519, 3.759], [8.078, 9.369, 10.393], [2.609, 9.505, 5.327], [9.364, 1.492, 4.483], [5.568, 6.455, 5.583], [7.449, 5.635, 7.136], [0.189, 4.371, 10.361], [6.092, 8.278, 2.221], [9.703, 6.475, 5.723], [3.813, 1.461, 4.519], [8.458, 0.326, 6.652], [7.259, 1.991, 1.318], [0.617, 5.279, 3.859], [4.316, 10.054, 0.199], [1.91, 7.737, 2.943], [2.384, 3.988, 9.564]], "Ti": [[5.208, 2.257, 7.758], [3.087, 1.926, 2.907], [3.422, 3.288, 5.439], [1.23, 2.981, 0.546], [6.712, 1.272, 3.103]], "Zr": [[8.362, 9.771, 4.82], [2.285, 0.006, 0.278], [3.534, 7.33, 5.392], [6.734, 7.829, 0.351], [1.153, 9.307, 6.988], [3.95, 8.285, 9.12], [10.374, 3.056, 3.505], [2.581, 5.289, 2.99], [9.509, 2.108, 6.412], [1.377, 9.731, 3.677], [9.224, 5.694, 0.569], [9.059, 0.503, 0.96], [3.985, 8.306, 2.081], [7.501, 10.066, 8.359], [1.997, 2.36, 7.978], [4.153, 5.166, 9.934], [6.902, 4.112, 1.998], [6.98, 4.329, 5.557], [4.615, 10.361, 5.618], [1.017, 5.116, 6.127], [9.164, 7.023, 7.581], [5.095, 1.697, 0.382], [9.086, 6.188, 3.82]]}}, "run_times": ["melt and quench on the learned potential PET-MAD-S 1.6 (with VASP's single points, to correct its pressure), 6 runs (99 to 102 atoms): 4,837 to 8,271 s each on 4 vCPUs (AMD EPYC, Intel Xeon).", "r²SCAN+rVV10 relaxation in VASP, 6 runs (99 to 102 atoms): 318 to 949 s each on 16 vCPUs (AMD EPYC, Intel Xeon).", "r²SCAN response to a field in VASP, 4 runs (99 to 102 atoms): 940 to 2,037 s each on 16 vCPUs (AMD EPYC, Intel Xeon).", "r²SCAN+rVV10 force constants in VASP, 4 runs (99 to 102 atoms): 531 to 1,302 s each on 16 vCPUs (AMD EPYC, Intel Xeon).", "r²SCAN+rVV10 elastic constants in VASP, 6 runs (99 to 102 atoms): 702 to 1,205 s each on 16 vCPUs (AMD EPYC, Intel Xeon).", "HSE06 levels in VASP, 4 runs (99 to 102 atoms): 188 to 298 s each on 16 vCPUs (AMD EPYC, Intel Xeon).", "r²SCAN optical spectrum in VASP, 4 runs (99 to 102 atoms): 919 to 1,029 s each on 16 vCPUs (AMD EPYC)."]}